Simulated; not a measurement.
{"formula": "CrTcF6", "space_group": "C2/m", "property": "Bader charges", "method": {"name": "r²SCAN+U (U = 1 eV on Cr), with Bader's analysis of the density", "program": "our DFT code", "known_error": "In our tests on over 100 crystals, our DFT code's and VASP's mean charges of an element differed by 0.01 e in the median, and by about 0.3 e at most, in perchlorates, where our DFT code's match a calculation with all the electrons."}, "notes": ["A Bader charge is not an oxidation state: in a salt it's usually smaller, and in an alloy it also counts how the atoms share the space.", "Our own script averages the atoms' charges, and gives any maximum of the density on a bond between two like atoms of a non-metal or metalloid to those atoms.", "The remaining notes are on the crystal's structure and ground state.", "r²SCAN+U can choose the wrong magnetic order, or give one to a crystal that really has none."], "caution": "The crystal's structure or ground state is in some doubt; see the notes after the results.", "values": {"mean_charges_e": {"Cr": 2.05, "Tc": 2.09, "F": -0.69}, "mean_basin_volumes_Å3": {"Cr": 7.7, "Tc": 12.2, "F": 14.1}}, "structure": {"cell": {"a": 8.975, "b": 5.589, "c": 5.112, "beta": 124.46}, "sites": [["Cr", "2a", 0, 0, 0], ["Tc", "2d", 0, 0.5, 0.5], ["F", "4i", 0.2438, 0, 0.1059], ["F", "8j", 0.067, 0.2428, 0.3147]], "relaxed_in": "r²SCAN+U (U = 1 eV on Cr)", "starting_structure": "a calculated one from the Alexandria database"}, "ground_state": {"method": "r²SCAN+U", "program": "our DFT code", "energy_above_hull_meV_per_atom": 54, "magnetic_order": "ferrimagnetic"}, "notes_on_the_results": {"notes": ["The remaining notes are on the crystal's structure and ground state.", "The crystal has moments on Tc, which has no U, and in our tests on such compounds so narrow a gap in r²SCAN+U was typically a seventh of HSE06's."]}, "run_times": {"this_property": ["Our DFT code, r²SCAN+U single point with Bader charges (8 atoms, 384 k-points, spin-polarised): 23 s on 16 vCPUs (Intel Xeon)."]}}